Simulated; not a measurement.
{"formula": "HfO2", "space_group": "I4_1/amd", "property": "large polarons", "method": {"name": "r²SCAN, by Fröhlich's model and Feynman's solution of it, from the band masses, the Born charges and the vibrations at Γ", "program": "dft", "known_error": "In our tests on six simple semiconductors and halides, the electrons' coupling lay within 20% of the value that follows from measurements in five (listed by Devreese, arXiv:cond-mat/0004497) and was half of it in CuCl (whose measured phonon we took from memory), and holes, edges of d or f bands and compounds of Pb, Bi or Po weren't tested."}, "notes": ["Spin–orbit coupling is left out. Where an edge is made of the levels of Hf, other than s levels, it can change that carrier's mass severalfold, and the other values change with the mass.", "Masses are in electron masses, at the polar phonons' energy from each band edge, and α is the Fröhlich coupling. The model leaves out short-range forces, which can trap a carrier whatever its α.", "Here k is in the reciprocal vectors of the cell that is given.", "The remaining notes are on the crystal's structure and ground state.", "The gap in r²SCAN is typically 20 to 30% too narrow, by our tests."], "structure": {"origin_choice": 2, "cell": {"a": 3.993, "c": 10.546}, "sites": [["Hf", "4a", 0, 0.75, 0.125], ["O", "8e", 0, 0.25, 0.0771]], "relaxed_in": "r²SCAN", "starting_structure": "a calculated one from the Open Quantum Materials Database"}, "values": {"electron_frohlich_coupling": 1.92, "electron_polaron_binding_meV": 166, "electron_polaron_mass_m_e": 0.96, "hole_frohlich_coupling": null, "hole_polaron_binding_meV": null, "hole_polaron_mass_m_e": null, "mean_longitudinal_polar_phonon_meV": 85}, "ground_state": {"method": "r²SCAN", "program": "dft", "energy_above_hull_meV_per_atom": 33, "magnetic_order": "none"}, "notes_on_the_results": {"notes": ["ε∞ is 3.87 and ε₀ is 12.7, and 1/ε∞ − 1/ε₀, as a mean over directions, is 0.180. The longitudinal polar modes that screen most lie between 80 and 96 meV.", "Electrons, at Γ: the conductivity mass is 0.64, and α uses ⟨√m⟩² = 0.70. Summed over the polar modes, α is 1.92, and with a mean phonon of 84 meV the length √(ħ/2mω) is 8.0 Å. The polaron is bound by 166 meV, and its mass is 0.96. With the band's anisotropy, the coupling is taken to add to the polaron's mass as α = 2.15 would in a round band. By direction and band, the masses run from about 0.47 to 2.0 or more, so one mass stands for them only roughly.", "Holes, at the zone-boundary point k = (0, 0, 1): the conductivity mass is 1.2, and α uses ⟨√m⟩² = 1.3, over 2 bands. Summed over the polar modes, α is 2.60, and with a mean phonon of 85 meV the length √(ħ/2mω) is 5.9 Å. That is only a few atomic spacings, so the model's values are rough, and the carrier may well trap itself and hop. The polaron is bound by 228 meV, and its mass is 2.2. With the band's anisotropy, the coupling is taken to add to the polaron's mass as α = 2.88 would in a round band. The bands' mixing, which is left out, would make the polaron heavier. By direction and band, the masses run from about 0.67 to 3.3 or more, so one mass stands for them only roughly. None of these numbers for the holes counts as a value, since in r²SCAN another valley at a point near k = (0.42, 0.42, 0), or a flat stretch of the band, lies within 0.05 eV of their edge, and the model leaves that out.", "The remaining notes are on the crystal's structure and ground state.", "The crystal lies 33 meV per atom above another structure of this formula, a measured one (COD 1528988) in space group P2_1/c."]}, "run_times": {"this_property": ["r²SCAN DFPT Γ-point phonons, permittivity and Born charges with their ground state (6 atoms, 128 k-points, further k-points of its own for the field's response): 34 s on 4 vCPUs (Intel Xeon).", "r²SCAN single point with band energies, 5 runs (6 atoms, 128 k-points): from 5 s (bands at 41 k-points) to 9 s (bands at 49 k-points) on 4 vCPUs (Intel Xeon), summing to 35 s.", "Together these used 4.6 vCPU-minutes."]}}